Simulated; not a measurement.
{"formula": "GeBr2", "space_group": "P2_1/c", "property": "Bader charges", "method": {"name": "r²SCAN+rVV10, with Bader's analysis of the density", "program": "our DFT code", "known_error": "In our tests on over 100 crystals, our DFT code's and VASP's mean charges of an element differed by 0.01 e in the median, and by about 0.3 e at most, in perchlorates, where our DFT code's match a calculation with all the electrons."}, "notes": ["Sites are numbered by element in the order of the structure's list, and are given only where an element's atoms differ by 0.05 e or more.", "A Bader charge is not an oxidation state: in a salt it's usually smaller, and in an alloy it also counts how the atoms share the space.", "Our own script averages the atoms' charges, and gives any maximum of the density on a bond between two like atoms of a non-metal or metalloid to those atoms.", "The remaining notes are on the crystal's structure and ground state.", "The gap of a halide in r²SCAN+rVV10 is typically 25 to 35% too narrow, by our tests."], "structure": {"cell": {"a": 11.691, "b": 9.024, "c": 6.934, "beta": 102.36}, "sites": [["Ge", "4e", 0.0103, 0.1286, 0.2738], ["Ge", "4e", 0.4519, 0.155, 0.7144], ["Br", "4e", 0.1141, 0.6674, 0.603], ["Br", "4e", 0.1398, 0.0605, 0.678], ["Br", "4e", 0.3375, 0.1204, 0.2629], ["Br", "4e", 0.4019, 0.7017, 0.4411]], "relaxed_in": "r²SCAN+rVV10", "starting_structure": "a measured one from the Crystallography Open Database"}, "values": {"mean_charges_e": {"Ge": 1.0, "Br": -0.5}, "charges_of_unlike_sites_e": {"Br1": -0.49, "Br2": -0.51, "Br3": -0.52, "Br4": -0.47}, "mean_basin_volumes_Å3": {"Ge": 20.3, "Br": 34.5}}, "ground_state": {"method": "r²SCAN+rVV10", "program": "our DFT code", "energy_above_hull_meV_per_atom": 0, "magnetic_order": "none"}, "run_times": {"this_property": ["Our DFT code, r²SCAN+rVV10 single point with Bader charges (24 atoms, 60 k-points): 27 s on 16 vCPUs (AMD EPYC)."]}}